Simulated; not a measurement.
{"formula": "La2InAl5", "space_group": "Amm2", "property": "Bader charges", "method": {"name": "r²SCAN, with Bader's analysis of the density", "program": "our DFT code", "known_error": "In our tests on over 100 crystals, our DFT code's and VASP's mean charges of an element differed by 0.01 e in the median, and by about 0.3 e at most, in perchlorates, where our DFT code's match a calculation with all the electrons."}, "notes": ["Sites are numbered by element in the order of the structure's list, and are given only where an element's atoms differ by 0.05 e or more.", "A Bader charge is not an oxidation state: in a salt it's usually smaller, and in an alloy it also counts how the atoms share the space.", "Our own script averages the atoms' charges, and gives any maximum of the density on a bond between two like atoms of a non-metal or metalloid to those atoms.", "Electrons between the atoms, as in an electride, count as an atom's unless the density has a maximum there."], "structure": {"cell": {"a": 4.649, "b": 6.831, "c": 11.711}, "sites": [["La", "2a", 0, 0, 0], ["La", "2b", 0.5, 0, 0.3235], ["In", "2a", 0, 0, 0.5158], ["Al", "2b", 0.5, 0, 0.8018], ["Al", "4d", 0, 0.2023, 0.7351], ["Al", "4e", 0.5, 0.2056, 0.6004]], "relaxed_in": "r²SCAN", "starting_structure": "a calculated one from the Open Quantum Materials Database"}, "values": {"mean_charges_e": {"La": 1.27, "In": -0.87, "Al": -0.34}, "charges_of_unlike_sites_e": {"Al1": -0.38, "Al2": -0.35, "Al3": -0.3}, "mean_basin_volumes_Å3": {"La": 24.3, "In": 27.6, "Al": 21.9}}, "ground_state": {"method": "r²SCAN", "program": "our DFT code", "energy_above_hull_meV_per_atom": 24, "magnetic_order": "none"}, "run_times": {"this_property": ["Our DFT code, r²SCAN single point with Bader charges (8 atoms, 480 k-points): 35 s on 4 vCPUs (AMD EPYC)."]}}